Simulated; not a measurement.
{"formula": "SOBr2", "space_group": "Pca2_1", "property": "spin–orbit splittings at the band edges", "method": {"name": "r²SCAN with spin–orbit coupling", "program": "dft", "known_error": "In our tests on 11 semiconductors with no atom heavier than tellurium, r²SCAN's split-off energies were typically 5% under the measured ones (in Carrier and Wei, arXiv:cond-mat/0403409), while its gaps are usually too narrow, and its spin splittings have had only one test against measurement (Sakano et al., arXiv:1205.3005)."}, "notes": ["The bands, and so the gap, were made self-consistent with spin–orbit coupling, with no atom moved.", "Coordinates of k are in the reciprocal axes of the conventional cell.", "The remaining notes are on the crystal's structure and ground state.", "In a crystal of molecules, the gap in r²SCAN+rVV10 was typically 35 to 45% narrower than by G₀W₀ in our tests."], "structure": {"cell": {"a": 11.585, "b": 3.981, "c": 17.944}, "sites": [["S", "4a", 0.0138, 0.1114, 0], ["S", "4a", 0.2381, 0.6131, 0.1636], ["Br", "4a", 0.0543, 0.9771, 0.8802], ["Br", "4a", 0.0852, 0.8666, 0.6841], ["Br", "4a", 0.1628, 0.6331, 0.4815], ["Br", "4a", 0.1939, 0.4853, 0.283], ["O", "4a", 0.0942, 0.3723, 0.0218], ["O", "4a", 0.1589, 0.8747, 0.1406]], "relaxed_in": "r²SCAN+rVV10", "starting_structure": "a calculated one from the Materials Project"}, "values": {"r²SCAN_gap_without_the_coupling_eV": 2.8, "r²SCAN_gap_with_the_coupling_eV": 2.74, "valence_top_at": "Γ", "conduction_bottom_at": "near k = (0.37, 0, 0)", "valence_spin_splitting_meV": 0, "valence_spin_splitting_coefficient_α_eV_Å": "under 0.05", "conduction_spin_splitting_meV": 2}, "ground_state": {"method": "r²SCAN+rVV10", "program": "dft", "energy_above_hull_meV_per_atom": 0, "magnetic_order": "none"}, "notes_on_the_results": {"notes": ["Without the coupling, neither edge is a threefold level that lies clear of the other bands, so no split-off energy is given.", "Spins at the valence edge: the band's two branches lie within 1 meV of each other. Near Γ they have no splitting that is linear in k, or one with a coefficient under 0.05 eV Å. The fit gives about 0.010, which is too small to be resolved here.", "Spins at the conduction edge: the band's two branches lie 2.0 meV apart. The edge lies 0.068 Å⁻¹ from the zone-boundary point k = (0.5, 0, 0), where time reversal makes them meet, and 7.7 meV lower than the band there. That is more than the splitting, so the edge has been moved by something else, and no linear coefficient describes it.", "The remaining notes are on the crystal's structure and ground state.", "An estimate puts this formula's other structure higher. It rests on a stored DFT result in the DFT code's r²SCAN+D4, shifted by a fit to the scale of the DFT code's r²SCAN+rVV10. Only the shift depends on a structure that a learned potential relaxed."]}, "run_times": {"this_property": ["r²SCAN single point, 2 runs (32 atoms): 31 s (12 k-points) and 67 s (60 k-points) on 4 vCPUs (Intel Xeon).", "r²SCAN single point with band energies, 3 runs (32 atoms, 12 k-points): from 30 s (bands at 8 k-points) to 2.1 min (bands at 33 k-points) on 4 vCPUs, summing to 3.1 min.", "r²SCAN+SOC single point with band energies (32 atoms, 12 k-points, with a search for the band edges over many further k-points): 7.8 min on 16 vCPUs (Intel Xeon).", "Together these used 2.4 vCPU-hours."]}}